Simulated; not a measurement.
{"formula": "MgAl7", "space_group": "Fm-3m", "property": "relaxed structure and formation energy", "method": {"name": "r²SCAN", "program": "dft", "known_error": "On alloys and other crystals with few anions or none in our tests, it missed measured formation enthalpies by 0.05 eV per atom and volumes by 1.5% on average. Its competing phases and elements may have used any of our builds. Put on one zero, their energies agreed within 0.13 meV per atom in nine of ten, but about one magnetic run in fifty ended in another state."}, "notes": ["A learned potential took the relaxation's first steps, and DFT finished it. No distortion of lower symmetry was looked for, except any that an order of spins or orbitals brings, so the crystal may be unstable against one.", "The hull is built from a list of measured and predicted phases of these elements, in the same method. Most of those were relaxed by a learned potential and then loosely by DFT, which in a few left the potential's cell as it was.", "The states at the Fermi level are averaged over about 0.1 eV.", "A label such as Al1 counts that element's sites, in the structure's order.", "The formation energy is relative to hcp Mg and fcc Al.", "Our list of phases has no other structure of this formula, so none was compared."], "structure": {"cell": {"a": 8.095}, "sites": [["Mg", "4a", 0, 0, 0], ["Al", "4b", 0.5, 0.5, 0.5], ["Al", "24d", 0, 0.25, 0.25]], "relaxed_in": "r²SCAN", "before_relaxation": {"source": "a calculated one from the Alexandria database", "space_group": "Fm-3m", "cell": {"a": 8.188}, "sites": [["Mg", "4a", 0, 0, 0], ["Al", "4b", 0.5, 0.5, 0.5], ["Al", "24d", 0, 0.25, 0.25]]}}, "values": {"formation_energy_eV_per_atom": 0.015, "energy_above_hull_meV_per_atom": 20, "cohesive_energy_eV_per_atom": 3.34, "band_gap_eV": 0.0, "states_at_fermi_level_per_eV_per_atom": 0.3, "unenhanced_sommerfeld_coefficient_mJ_per_K2_per_mol_of_atoms": 0.71, "density_g_per_cm3": 2.67, "volume_Å3_per_atom": 16.58, "magnetic_order": "none", "dimensions_of_bonding": 3, "is_polar": false, "nearest_neighbours_Å": {"Al–Al": 2.86, "Mg–Al": 2.86}, "neighbours": {"Mg": "12 Al at 2.86 Å [cuboctahedron]", "Al1": "12 Al at 2.86 Å [cuboctahedron]", "Al2": "2 Mg at 2.86 Å and 10 Al at 2.86 Å [cuboctahedron]"}, "lowest_mixture_of_other_formulas": [{"formula": "Al", "share_of_atoms": 0.625}, {"formula": "MgAl2", "space_group": "P6_3/mmc", "share_of_atoms": 0.375, "formation_energy_eV_per_atom": -0.012, "structure_is_from": "the Materials Project"}], "energy_above_that_mixture_meV_per_atom": 20}, "notes_on_the_results": {"notes": ["The relaxed crystal is itself among the listed phases, one from Alexandria.", "No moments survive from a start with parallel spins."]}, "run_times": {"relaxation_and_ground_state": ["The learned potential PET-MAD, first guess at the structure, which DFT may not use (8 atoms): 16 s on 4 vCPUs (AMD EPYC).", "r²SCAN single point, 4 runs (8 atoms): from 3 s (9×9×9 k-mesh) to 4 s (4×4×4 k-mesh, spin-polarised) on 4 vCPUs, summing to 13 s.", "r²SCAN relaxation (8 atoms, 7×7×7 k-mesh, 4 steps): 3 s on 4 vCPUs (AMD EPYC 9R45).", "r²SCAN single point with band energies (8 atoms, 7×7×7 k-mesh, bands at 72 k-points): 6 s on 4 vCPUs (Intel Xeon Platinum 8488C).", "Together these used 2.5 vCPU-minutes."]}}